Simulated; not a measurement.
{"material": "Re(0001) on TaSi₂(11−21) (C40 structure)", "family": "metal films on ceramics with which they would react", "design": {"metal": "Re(0001)", "substrate": "TaSi2(11-21)"}, "interface": "Re(0001) on TaSi₂(11−21) (C40 structure)", "metal_structure": "hcp", "model": "A clean film on a clean face, at 0 K. It is strained to a common cell with at least six of its atoms to a layer, and never to a smaller one or a multiple of that, even where the two lattices match, so it usually meets the face at many different sites. The work of adhesion is the work to part them, or twice the metal's surface energy if that is less. The contact angle follows from it by the Young–Dupré equation.", "method": "r²SCAN+rVV10 with PAW at 450 eV, in the DFT code. The learned potential PET-MAD searched for the face's reconstruction and the film's placing, and DFT relaxed the lowest that it found, with the ceramic's lower half held and the film's outer layers rigid. There is no dipole correction. Each material's crystal and surface energy, and an insulator's band edges, were calculated once beforehand, and aren't among this design's timed runs.", "check_against_measurements": {"summary": "This method failed its check. On 45 pairs that would react, changes in the work of adhesion were 1.3 J/m² from those of liquid drops, mostly read at second hand, where 0.45 was allowed and predicting none gives 0.94. Under half of the large changes had the right sign. The drops' works were divided by 0.78, for temperature. A real drop lies on the products of its reaction, while this film lies on the unreacted crystal. The angle was not scored, and the height and any barrier are unchecked.", "properties": {}}, "work_of_adhesion_J_per_m2": 4.91, "work_to_part_J_per_m2": 4.91, "work_to_part_before_sides_relax_J_per_m2": 5.38, "work_to_part_by_PET_MAD_J_per_m2": 4.58, "given_back_as_sides_relax_J_per_m2": {"film": 0.36, "ceramic": 0.12}, "contact_angle_degrees": 58, "metal_surface_energy_J_per_m2": 3.21, "ceramic_surface_energy_mean_of_both_faces_J_per_m2": 2.35, "first_layer_above_highest_ceramic_atom_angstrom": 1.93, "first_layer_to_nearest_ceramic_atom": {"Re–Si": {"least_angstrom": 2.46, "mean_angstrom": 2.61, "film_atoms": 9, "film_atoms_near_the_least": 8, "near_means_within_angstrom": 0.35}, "Re–Ta": {"least_angstrom": 2.74, "mean_angstrom": 3.0, "film_atoms": 9, "film_atoms_near_the_least": 7, "near_means_within_angstrom": 0.35}}, "in_the_top_angstrom_of_a_cell_of_the_bare_face": "6 Si and 3 Ta", "area_angstrom2": 57.6, "film_principal_strains": [-0.0002, -0.0246], "angle_as_laid_between_film_shortest_in_plane_bond_and_face_shortest_repeat_degrees": 0.0, "k_mesh": [4, 4, 1], "crystals": ["TaSi₂ is indexed in P6422, with a = 4.767 Å, c = 6.556 Å, as DFT relaxed it. It started from the Crystallography Open Database's entry 1532207, which PET-MAD relaxed first."], "structure_relaxed_by_PET_MAD": {"cell_angstrom": [[3.901, 7.105, 0.0], [-8.105, 0.0, 0.0], [0.0, 0.0, 27.117]], "elements": ["Si", "Ta", "Si", "Ta", "Si", "Si", "Si", "Ta", "Si", "Si", "Ta", "Si", "Ta", "Si", "Si", "Si", "Ta", "Si", "Si", "Ta", "Si", "Ta", "Si", "Si", "Si", "Ta", "Si", "Si", "Ta", "Si", "Ta", "Si", "Si", "Si", "Ta", "Si", "Re", "Re", "Re", "Re", "Re", "Re", "Re", "Re", "Re", "Re", "Re", "Re", "Re", "Re", "Re", "Re", "Re", "Re", "Re", "Re", "Re", "Re", "Re", "Re", "Re", "Re", "Re", "Re", "Re", "Re", "Re", "Re", "Re", "Re", "Re", "Re"], "positions_angstrom": [[-1.431, 4.74, 5.5], [0.03, 2.428, 5.718], [-6.653, 0.162, 5.658], [1.06, 5.326, 5.982], [-4.109, 0.518, 5.812], [-5.607, 3.129, 5.872], [-2.431, 2.537, 6.167], [-3.832, 4.926, 6.389], [-1.007, 0.098, 6.205], [-6.672, 1.582, 7.733], [-1.391, 6.362, 7.795], [-0.016, 4.035, 7.862], [-4.177, 2.273, 8.046], [1.133, 6.946, 8.087], [2.431, 4.708, 8.165], [-3.903, 6.522, 8.469], [-1.067, 1.767, 8.523], [-2.434, 4.117, 8.577], [0.028, 5.582, 9.975], [1.416, 3.237, 10.063], [-5.274, 0.925, 10.046], [2.472, 6.236, 10.434], [-4.201, 3.827, 10.405], [-2.854, 1.55, 10.36], [-1.091, 3.408, 10.661], [-2.444, 5.741, 10.73], [0.382, 0.946, 10.784], [-5.241, 2.454, 12.42], [-3.887, 0.141, 12.256], [1.412, 5.047, 12.573], [-2.78, 3.043, 12.568], [-4.187, 5.441, 12.621], [-1.375, 0.619, 12.751], [-6.442, 0.277, 12.895], [0.333, 2.658, 12.778], [-1.093, 4.968, 12.977], [-8.054, 8.936, 14.879], [-2.607, 8.939, 15.04], [-9.34, 6.59, 14.925], [-5.378, 9.002, 14.979], [-3.989, 6.624, 14.828], [-6.762, 11.377, 14.992], [-6.663, 6.583, 14.865], [-1.344, 11.25, 14.426], [-4.012, 11.352, 15.07], [-1.288, 9.783, 17.134], [-4.008, 9.754, 17.129], [-2.622, 7.371, 17.146], [-6.725, 9.773, 17.108], [-5.316, 7.396, 17.088], [-0.048, 12.144, 17.046], [-7.997, 7.389, 17.098], [-2.673, 12.135, 17.137], [-5.416, 12.13, 17.179], [-8.052, 8.97, 19.392], [-2.648, 8.97, 19.392], [-9.352, 6.602, 19.392], [-5.35, 8.97, 19.392], [-3.948, 6.602, 19.392], [-6.752, 11.338, 19.392], [-6.65, 6.602, 19.392], [-1.348, 11.338, 19.392], [-4.05, 11.338, 19.392], [-1.314, 9.759, 21.618], [-4.016, 9.759, 21.618], [-2.614, 7.391, 21.618], [-6.718, 9.759, 21.618], [-5.316, 7.391, 21.618], [-0.014, 12.128, 21.618], [-8.018, 7.391, 21.618], [-2.716, 12.128, 21.618], [-5.418, 12.128, 21.618]]}, "structure_relaxed_by_DFT": {"cell_angstrom": [[3.901, 7.105, 0.0], [-8.105, 0.0, 0.0], [0.0, 0.0, 27.117]], "elements": ["Si", "Ta", "Si", "Ta", "Si", "Si", "Si", "Ta", "Si", "Si", "Ta", "Si", "Ta", "Si", "Si", "Si", "Ta", "Si", "Si", "Ta", "Si", "Ta", "Si", "Si", "Si", "Ta", "Si", "Si", "Ta", "Si", "Ta", "Si", "Si", "Si", "Ta", "Si", "Re", "Re", "Re", "Re", "Re", "Re", "Re", "Re", "Re", "Re", "Re", "Re", "Re", "Re", "Re", "Re", "Re", "Re", "Re", "Re", "Re", "Re", "Re", "Re", "Re", "Re", "Re", "Re", "Re", "Re", "Re", "Re", "Re", "Re", "Re", "Re"], "positions_angstrom": [[-1.431, 4.74, 5.5], [0.03, 2.428, 5.718], [-6.653, 0.162, 5.658], [1.06, 5.326, 5.982], [-4.109, 0.518, 5.812], [-5.607, 3.129, 5.872], [-2.431, 2.537, 6.167], [-3.832, 4.926, 6.389], [-1.007, 0.098, 6.205], [-6.672, 1.582, 7.733], [-1.391, 6.362, 7.795], [-0.016, 4.035, 7.862], [-4.177, 2.273, 8.046], [1.133, 6.946, 8.087], [2.431, 4.708, 8.165], [-3.903, 6.522, 8.469], [-1.067, 1.767, 8.523], [-2.434, 4.117, 8.577], [0.022, 5.602, 9.98], [1.422, 3.257, 10.093], [-5.263, 0.919, 10.055], [2.477, 6.227, 10.457], [-4.179, 3.805, 10.407], [-2.849, 1.562, 10.391], [-1.093, 3.4, 10.657], [-2.453, 5.741, 10.738], [0.376, 0.959, 10.785], [-5.238, 2.417, 12.461], [-3.899, 0.117, 12.254], [1.43, 5.022, 12.576], [-2.777, 3.063, 12.582], [-4.18, 5.455, 12.65], [-1.4, 0.619, 12.774], [-6.459, 0.264, 12.916], [0.313, 2.659, 12.789], [-1.105, 4.979, 12.988], [-8.012, 8.925, 14.899], [-2.581, 8.942, 15.051], [-9.301, 6.59, 14.965], [-5.342, 9.004, 14.981], [-3.954, 6.602, 14.92], [-6.728, 11.36, 15.05], [-6.638, 6.606, 14.893], [-1.311, 11.256, 14.465], [-3.972, 11.352, 15.074], [-1.248, 9.78, 17.087], [-3.972, 9.752, 17.128], [-2.57, 7.374, 17.129], [-6.674, 9.753, 17.112], [-5.277, 7.402, 17.091], [0.002, 12.131, 17.062], [-7.958, 7.388, 17.107], [-2.628, 12.131, 17.087], [-5.362, 12.133, 17.161], [-8.014, 8.967, 19.407], [-2.61, 8.967, 19.407], [-9.314, 6.598, 19.407], [-5.312, 8.967, 19.407], [-3.911, 6.598, 19.407], [-6.714, 11.335, 19.407], [-6.612, 6.598, 19.407], [-1.31, 11.335, 19.407], [-4.012, 11.335, 19.407], [-1.276, 9.756, 21.632], [-3.978, 9.756, 21.632], [-2.576, 7.388, 21.632], [-6.68, 9.756, 21.632], [-5.278, 7.388, 21.632], [0.024, 12.124, 21.632], [-7.98, 7.388, 21.632], [-2.678, 12.124, 21.632], [-5.38, 12.124, 21.632]]}, "notes_on_the_results": {"warnings": ["The ceramic itself would cleave for less than the work of adhesion, at 4.70 J/m².", "By PET-MAD's energies of known phases, these two would react, by 0.16 eV an atom. This is their contact before any new phase has grown."]}, "run_times": ["search of a film's placings with PET-MAD (72 atoms): 46 s on 16 vCPUs (Intel Xeon).", "r²SCAN+rVV10 relaxation of a slab, 5 runs (36 to 72 atoms): 38 to 198 s each on 16 vCPUs (AMD EPYC, Intel Xeon)."]}